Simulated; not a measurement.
{"title": "SH* → S* + H*, at the two atoms of one dimer (Ge–SH and Ge–H) on Si(001)-2×1, with its top layer of Ge", "sort": "decomposition of an adsorbed fragment", "process": "epitaxy on Si from the vapour, or its doping, pretreatment or contamination", "equation": "SH* → S* + H*", "surface": "Si(001)-2×1, with its top layer of Ge: rows of dimers, eight to a cell. It is clean but for the reacting site. The site is the two atoms of one dimer (Ge and Ge), of which the first bears SH and the second H. In the equation, * marks a group on the surface.", "series": [{"series": "decomposition of an adsorbed fragment, as the reaction changes (crystal: Si; face: (001)-2×1; cover of the other sites: none; site: the two atoms of one dimer; other atom's group: H; top layers: with its top layer of Ge)", "what_changes": "the reaction", "here": "SH* → S* + H*, at the two atoms of one dimer (Ge–SH and Ge–H)"}, {"series": "decomposition of an adsorbed fragment, as the top layers change (reaction: SH* → S* + H*; crystal: Si; face: (001)-2×1; cover of the other sites: none; site: the two atoms of one dimer; other atom's group: H)", "what_changes": "the top layers", "here": "with its top layer of Ge, at the two atoms of one dimer (Ge–SH and Ge–H)"}], "method": {"slab": "The slab has 7 atomic layers, and was built at the bulk's r²SCAN+rVV10 lattice constants. Its lowest two layers are held, as is the underside's ending of H. The top's reconstruction and cover were chosen, and weren't tested against others. For this record DFT relaxed all but the 64 held atoms of the slab's 147 (Ge₁₆Si₉₆H₃₄S), in a periodic cell of 15.37 by 15.37 Å at 90° (2.36 nm²) that is 25 Å high. Any DFT that went into making the slab beforehand, as for its lattice constants, was done in our DFT code, another plane-wave PAW code.", "dft": "Plane-wave PAW DFT in VASP 6.6.1, with a cutoff of 500 eV, the single k-point (0.25, 0.25), Gaussian smearing of 0.02 eV and a dipole correction. The PAW datasets are VASP's Ge_d, H_GW, S_h and Si, whose projectors are applied in real space on slabs. Structures were converged on r²SCAN+rVV10's own forces, to 0.03 eV/Å unless a doubt says otherwise, by our optimiser, in which a learned potential only chooses the next point, or for some of this step's minima by a preconditioned L-BFGS on DFT's forces alone. Each energy is then a single point from a fresh start, with its total moment held at a whole number. Where a closed shell on a slab had orbitals that polarise easily, or a narrow gap, a start with opposed moments was tried too, and a triplet if that won, if the gap was narrow or, in r²SCAN+rVV10, if one atom had filled and empty levels close together. A molecule with a small gap was tried at other total moments. Other methods began from r²SCAN+rVV10's moments, and on a slab kept an open shell's total. The lowest state is given, and that search can miss a lower one. The values in HSE06-D3(BJ), rev-vdW-DF2 and RPBE are such single points on r²SCAN+rVV10's structures, and not those methods' own minima or saddles. RPBE has no dispersion term, so can put a state that dispersion binds, as it does a large adsorbed molecule, far too high. Short launches in RPBE start each run, seed its spins, and print the charges of r²SCAN+rVV10's orbitals, which they then hold still. Their energies and forces, of which VASP can warn, aren't used.", "search": "Paths were searched with the potential PET-MAD (PET-MAD-S 1.6, learned from r²SCAN without spin), with D3(BJ) added. From 24 choices of reacting atoms it relaxed 112 poses with the bonds half made, tried to climb from 16 of them to saddles, and drove the bonds from 10 other starts, and found 16 paths, repeats included. The choices were of these sorts: the group's H moves to a surface Ge atom that is two bonds from its site, and its S atom bonds to a surface Si atom that is bonded to its site; the group's H moves to a surface Ge atom that is two bonds from its site, and its S atom bonds to a surface Ge atom that is bonded to its site; the group's H moves to a surface Ge atom that is two bonds from its site, and its S atom bonds to a surface Ge atom that is two bonds from its site; the group's H moves to a surface Ge atom that is two bonds from its site, and its S atom bonds to a surface Ge atom that is three or more bonds from its site; the group's H moves to a surface Ge atom that is three or more bonds from its site, and its S atom bonds to a surface Si atom that is bonded to its site; the group's H moves to a surface Ge atom that is three or more bonds from its site, and its S atom bonds to a surface Ge atom that is bonded to its site; the group's H moves to a surface Ge atom that is three or more bonds from its site, and its S atom bonds to a surface Ge atom that is two bonds from its site; the group's H moves to a surface Ge atom that is three or more bonds from its site, and its S atom bonds to a surface Ge atom that is three or more bonds from its site. 3 of the lowest paths were then tried in DFT. The record gives one that runs downhill from the gas if there is one, and otherwise the lowest, preferring those without side reactions. Each saddle has a negative curvature in DFT, and was followed down on both sides. A lower path, or another reaction altogether, may exist.", "zero_point_terms": "They are harmonic, from the vibrations of 12 atoms at and around the reacting bonds, with all the others held. Each is for r²SCAN+rVV10's own states, and needn't suit a method whose value is between others. DFT's are from central differences of 0.03 Å, which soften the turning of an X–H, so that a free H₂'s or HF's reads up to about 200i cm⁻¹. "}, "known_errors": ["This sort of step missed our check against measurements. Against a barrier that we estimated from the measured lifetime of SiH₃ on Si(001) and an assumed prefactor, with zero-point terms added and the lowest of our mechanisms, r²SCAN+rVV10 was 0.34 eV too low (36% of its size). On the same structures the error was 0.34 eV (37%) in HSE06-D3(BJ), 0.53 eV (56%) in rev-vdW-DF2, 0.40 eV (43%) in RPBE. These checks, and any counts of repeated searches, are from calculations in our DFT code, another code. On our DFT code's structures for 81 cases, VASP's barriers and energies differed from that code's by a mean 0.016 eV in r²SCAN+rVV10 (1.4% of their mean size), by 0.009 eV or less in HSE06-D3(BJ) and RPBE (under 1%), and by 0.031 eV in rev-vdW-DF2 (3%). In the 38 quickest of 64 cases that were repeated whole, r²SCAN+rVV10's values differed by a median 0.013 eV (1%). But three of those searches ended with another path or site, and had values up to fourfold, or 1.5 eV, apart.", "In 94 random steps of this kind, a second search with two to four times the tries found a path more than 0.1 eV lower, or one with no barrier, in 6, where barriers averaged 1.0 eV. Six slower ones hadn't ended, and neither search can find a mechanism that wasn't among its routes.", "In our DFT code, a finer k-mesh moved barriers and reaction energies by under 0.01 eV on average (under 1%), and by 0.17 eV at most.", "Energies are electronic ones, extrapolated to no smearing, with no zero-point, thermal or entropy terms and no spin–orbit coupling. They hold for this slab and coverage, and the slab's size wasn't varied for this case."], "doubts": ["Some of these results are doubtful; see the notes after them."], "reacting_bonds": {"site_and_mechanism": "the group's H moves to a surface Ge atom that is two bonds from its site, and its S atom bonds to a surface Si atom that is bonded to its site", "bonds_to_form": ["H147–Ge7", "S146–Si23"], "bonds_to_break": ["S146–H147"], "bonds_free_to_break_or_stay": ["Ge11–Si23"]}, "outcome": "Two saddles were found on the path.", "values": [{"quantity": "barrier", "definition": "The energy of saddle 1 less that of the path's start. It's the path's largest rise from a minimum to a later saddle. In RPBE, another of the path's saddles or minima gives a larger value, which is the one given.", "eV": {"r²SCAN+rVV10": 1.12, "HSE06-D3(BJ)": 1.27, "rev-vdW-DF2": 1.08, "RPBE": 1.17}, "agreement": "The slab's 3 methods with dispersion span 0.19 eV, or 17% of r²SCAN+rVV10's value.", "zero_point_term_to_add_eV": {"r²SCAN+rVV10": -0.07}}, {"quantity": "reverse barrier", "definition": "The energy of saddle 1 less that of the path's end. It's the largest such rise on the way back from the path's end. In RPBE, another of the path's saddles or minima gives a larger value, which is the one given.", "eV": {"r²SCAN+rVV10": 0.57, "HSE06-D3(BJ)": 0.66, "rev-vdW-DF2": 0.61, "RPBE": 0.51}, "agreement": "The slab's 3 methods with dispersion span 0.09 eV, or 16% of r²SCAN+rVV10's value.", "zero_point_term_to_add_eV": {"r²SCAN+rVV10": -0.05}}, {"quantity": "reaction energy", "definition": "The energy of the path's end less that of the surface before the step. It's negative where the step releases energy. The product is the minimum in which this path ends, and may not be the lowest.", "eV": {"r²SCAN+rVV10": 0.51, "HSE06-D3(BJ)": 0.57, "rev-vdW-DF2": 0.44, "RPBE": 0.65}, "agreement": "The slab's 3 methods with dispersion agree on the sign, and span 0.13 eV, or 25% of r²SCAN+rVV10's value. RPBE, without dispersion, has the same sign as r²SCAN+rVV10.", "zero_point_term_to_add_eV": {"r²SCAN+rVV10": -0.02}}, {"quantity": "reaction energy to the lowest product found", "definition": "The same equation's energy, to the lowest product of a separate search over sites and conformers, which a learned potential proposed and DFT relaxed. No path to that product was calculated. This case's series take this value. Its route or site, before it relaxed: the group's H moves to a surface Ge atom that is three or more bonds from its site, and its S atom bonds to a surface Ge atom that is bonded to its site. In it Ge8 is bonded to H147, Si24, Si20 and Ge7; Ge11 is bonded to S146, Si23 and Si27; Ge12 is bonded to H145, S146, Si24 and Si28; S146 is bonded to Ge11 and Ge12; H147 is bonded to Ge8.", "eV": {"r²SCAN+rVV10": -0.03, "HSE06-D3(BJ)": 0.0, "rev-vdW-DF2": -0.03, "RPBE": 0.12}, "agreement": "The slab's 3 methods with dispersion span 0.03 eV."}], "rate_constants": {"about": "log₁₀ of rates in s⁻¹ over one saddle at one site, by harmonic transition-state theory. Each takes its method's energies, and r²SCAN+rVV10's quantum vibrations of the atoms that the zero-point terms cover, with those under 50 cm⁻¹ raised to that. The spread is that of the methods with dispersion. It isn't the whole error, since tunnelling, other paths, anharmonic motion and the other atoms' entropy are left out. None is given where a barrier is too low for the theory, or from a molecule that the method binds by under 3kT. They haven't been checked against measurements, and aren't rates of growth or etching.", "tables": [{"of": "From the path's start over saddle 1.", "rates": [{"celsius": 400, "log10_per_second": {"r²SCAN+rVV10": 4.3, "HSE06-D3(BJ)": 3.1, "rev-vdW-DF2": 4.6, "RPBE": 4.1}, "spread_in_decades": 1.5}, {"celsius": 600, "log10_per_second": {"r²SCAN+rVV10": 6.1, "HSE06-D3(BJ)": 5.2, "rev-vdW-DF2": 6.3, "RPBE": 6.0}, "spread_in_decades": 1.1}, {"celsius": 800, "log10_per_second": {"r²SCAN+rVV10": 7.2, "HSE06-D3(BJ)": 6.5, "rev-vdW-DF2": 7.4, "RPBE": 7.1}, "spread_in_decades": 0.9}, {"celsius": 1000, "log10_per_second": {"r²SCAN+rVV10": 8.0, "HSE06-D3(BJ)": 7.4, "rev-vdW-DF2": 8.2, "RPBE": 7.9}, "spread_in_decades": 0.8}]}, {"of": "Backwards from the path's end over saddle 1.", "rates": [{"celsius": 400, "log10_per_second": {"r²SCAN+rVV10": 8.6, "HSE06-D3(BJ)": 7.9, "rev-vdW-DF2": 8.4, "RPBE": 9.3}, "spread_in_decades": 0.7}, {"celsius": 600, "log10_per_second": {"r²SCAN+rVV10": 9.6, "HSE06-D3(BJ)": 9.0, "rev-vdW-DF2": 9.4, "RPBE": 10.1}, "spread_in_decades": 0.6}, {"celsius": 800, "log10_per_second": {"r²SCAN+rVV10": 10.2, "HSE06-D3(BJ)": 9.7, "rev-vdW-DF2": 10.0, "RPBE": 10.6}, "spread_in_decades": 0.5}, {"celsius": 1000, "log10_per_second": {"r²SCAN+rVV10": 10.6, "HSE06-D3(BJ)": 10.2, "rev-vdW-DF2": 10.4, "RPBE": 10.9}, "spread_in_decades": 0.4}]}]}, "notes": ["HSE06-D3(BJ)'s exact exchange is on VASP's coarser grid (PRECFOCK = Fast). "], "states": {"about": "All of these are r²SCAN+rVV10's, unless a key names another method. An atom's number is its place in the cell, and a bonded neighbour is any atom within about 1.3 times the sum of the covalent radii, which at a saddle can be a mere contact. Energies count from the surface before the step, with any arriving gas far away. An imaginary wavenumber is from DFT's curvature along a direction that the optimiser's model gave, so its size is roughly a lower limit. Stiff vibrations are the harmonic ones above 1300 cm⁻¹, of the atoms around the reacting bonds alone. An atom's moment is that within its Voronoi cell. A slab's gap and edges are those of the whole thin slab at its k-points, surface states and underside included, so they aren't the material's own. Those points omit Γ, so they can overstate even the slab's gap, and serve only to compare states. The dipole is the whole cell's, and is positive where its positive end is on top. Bader's charges are left out where their basins were doubtful, and on a slab with covalent bonds between like atoms, where their signs can mislead. Hirshfeld's are on another scale, and are usually several times smaller. ", "in_order": [{"state": "the surface before the step", "is": "a minimum", "energy_eV": 0.0, "lengths_Å": {"H147–Ge7": 4.45, "S146–Si23": 3.9, "S146–H147": 1.35, "Ge11–Si23": 2.4}, "stiff_vibrations_per_cm": [2073, 2624], "bonded_neighbours_Å": {"Ge7": "Si19 2.46, Si23 2.46, Ge8 2.51", "Ge11": "S146 2.25, Si23 2.40, Si27 2.40, Ge12 2.50", "Si23": "Si39 2.35, Si38 2.37, Ge11 2.40, Ge7 2.46", "S146": "H147 1.35, Ge11 2.25", "H147": "S146 1.35"}, "hirshfeld_charges_e": {"Ge7": -0.05, "Ge11": 0.07, "Si23": -0.02, "S146": -0.13, "H147": 0.03}, "gap_eV": {"r²SCAN+rVV10": 0.87, "HSE06-D3(BJ)": 1.27}, "band_edges_from_the_vacuum_eV": {"r²SCAN+rVV10": {"highest_filled": -5.41, "lowest_empty": -4.53}, "HSE06-D3(BJ)": {"highest_filled": -5.55, "lowest_empty": -4.28}}, "dipole_e_Å": -0.18}, {"state": "the path's start", "is": "a minimum", "energy_eV": -0.04, "lengths_Å": {"H147–Ge7": 3.22, "S146–Si23": 3.87, "S146–H147": 1.35, "Ge11–Si23": 2.39}, "stiff_vibrations_per_cm": [2073, 2630], "bonded_neighbours_Å": {"Ge7": "Si19 2.45, Si23 2.46, Ge8 2.50", "Ge11": "S146 2.24, Si27 2.39, Si23 2.39, Ge12 2.51", "Si23": "Si39 2.34, Si38 2.37, Ge11 2.39, Ge7 2.46", "S146": "H147 1.35, Ge11 2.24", "H147": "S146 1.35"}, "hirshfeld_charges_e": {"Ge7": -0.06, "Ge11": 0.07, "Si23": -0.02, "S146": -0.12, "H147": 0.03}, "gap_eV": {"r²SCAN+rVV10": 0.91, "HSE06-D3(BJ)": 1.3}, "dipole_e_Å": -0.13}, {"state": "saddle 1", "is": "a saddle", "energy_eV": 1.08, "lengths_Å": {"H147–Ge7": 1.61, "S146–Si23": 3.57, "S146–H147": 2.22, "Ge11–Si23": 2.39}, "angles_deg": {"S146–H147–Ge7": 137, "H147–S146–Si23": 57, "Ge11–Si23–S146": 36}, "imaginary_wavenumber_per_cm": 447, "stiff_vibrations_per_cm": [1557, 2065], "bonded_neighbours_Å": {"Ge7": "H147 1.61, Si23 2.38, Si19 2.40, Ge8 2.48", "Ge11": "S146 2.14, Si23 2.39, Si27 2.43, Ge12 2.53", "Si23": "Si39 2.31, Si38 2.34, Ge7 2.38, Ge11 2.39", "S146": "Ge11 2.14", "H147": "Ge7 1.61"}, "hirshfeld_charges_e": {"Ge7": 0.04, "Ge11": 0.06, "Si23": -0.01, "S146": -0.29, "H147": -0.04}, "gap_eV": {"r²SCAN+rVV10": 0.56, "HSE06-D3(BJ)": 0.92}, "dipole_e_Å": -0.41}, {"state": "intermediate 1", "is": "a minimum", "energy_eV": 0.83, "lengths_Å": {"H147–Ge7": 1.53, "S146–Si23": 3.79, "S146–H147": 3.88, "Ge11–Si23": 2.4}}, {"state": "saddle 2", "is": "a saddle", "energy_eV": 0.87, "lengths_Å": {"H147–Ge7": 1.53, "S146–Si23": 2.82, "S146–H147": 3.22, "Ge11–Si23": 2.44}, "angles_deg": {"S146–H147–Ge7": 89, "H147–S146–Si23": 67, "Ge11–Si23–S146": 48}, "stiff_vibrations_per_cm": [2073, 2100], "bonded_neighbours_Å": {"Ge7": "H147 1.53, Si19 2.39, Si23 2.39, Ge8 2.50", "Ge11": "S146 2.16, Si27 2.37, Si23 2.44, Ge12 2.50", "Si23": "Si38 2.36, Si39 2.39, Ge7 2.39, Ge11 2.44", "S146": "Ge11 2.16", "H147": "Ge7 1.53"}, "hirshfeld_charges_e": {"Ge7": 0.06, "Ge11": 0.08, "Si23": 0.02, "S146": -0.18, "H147": -0.06}, "moments_muB": {"cell": 2.0, "Ge8": 0.6, "S146": 0.5, "Si39": 0.14, "Si23": 0.14}, "gap_eV": {"r²SCAN+rVV10": 0.67, "HSE06-D3(BJ)": 1.05}, "dipole_e_Å": -0.18}, {"state": "the path's end", "is": "a minimum", "energy_eV": 0.51, "lengths_Å": {"H147–Ge7": 1.54, "S146–Si23": 2.22, "S146–H147": 3.11, "Ge11–Si23": 2.76}, "stiff_vibrations_per_cm": [2039, 2066], "bonded_neighbours_Å": {"Ge7": "H147 1.54, Si19 2.38, Si23 2.41, Ge8 2.56", "Ge11": "S146 2.18, Si27 2.34, Si23 2.76, Ge12 2.47", "Si23": "S146 2.22, Si38 2.37, Si39 2.46, Ge7 2.41, Ge11 2.76", "S146": "Ge11 2.18, Si23 2.22", "H147": "Ge7 1.54"}, "hirshfeld_charges_e": {"Ge7": 0.04, "Ge11": 0.16, "Si23": 0.06, "S146": -0.11, "H147": -0.07}, "gap_eV": {"r²SCAN+rVV10": 0.69, "HSE06-D3(BJ)": 1.04}, "dipole_e_Å": -0.15}]}, "structures": {"about": "Positions in Å of the reacting groups and the atoms that hold them, with the vacuum along +z. The slab is periodic in its plane, so two bonded atoms may be printed a cell apart. The minima and saddles are r²SCAN+rVV10's.", "the path's start": "Ge7 8.13 3.86 15.39; Ge8 10.52 3.80 14.63; Ge11 8.25 7.69 14.94; Ge12 10.76 7.69 15.04; Si19 7.75 2.05 13.79; Si23 7.77 5.66 13.77; Si27 7.77 9.71 13.77; Si38 5.77 5.76 12.51; Si39 9.58 5.76 12.27; S146 7.32 7.77 16.98; H147 7.41 6.44 17.18", "saddle 1": "Ge7 8.23 3.97 15.09; Ge8 10.66 3.84 14.61; Ge11 8.21 7.59 15.09; Ge12 10.74 7.68 15.06; Si19 7.70 1.99 13.83; Si23 7.80 5.77 13.59; Si27 7.76 9.64 13.87; Si38 5.75 5.77 12.46; Si39 9.63 5.77 12.20; S146 7.43 6.90 16.96; H147 7.80 4.78 16.42", "saddle 2": "Ge7 8.39 3.81 15.04; Ge8 10.89 3.80 15.00; Ge11 8.35 7.79 14.92; Ge12 10.85 7.68 15.04; Si19 7.77 1.93 13.72; Si23 7.72 5.73 13.78; Si27 7.78 9.75 13.73; Si38 5.74 5.77 12.51; Si39 9.60 5.76 12.30; S146 6.95 6.82 16.26; H147 7.82 3.72 16.46", "the path's end": "Ge7 8.56 3.62 15.09; Ge8 11.09 3.79 15.44; Ge11 8.60 7.93 14.79; Ge12 11.05 7.69 14.99; Si19 7.80 1.85 13.69; Si23 7.63 5.51 13.90; Si27 7.80 9.79 13.63; Si38 5.73 5.72 12.49; Si39 9.59 5.84 12.44; S146 7.19 6.59 15.79; H147 7.73 3.59 16.39"}, "notes_on_the_results": {"doubts": ["The total spin changes between intermediate 1 and saddle 2. The crossing between the spin states wasn't calculated, and may lie higher or slow the step.", "The total spin changes between saddle 2 and the path's end. The crossing between the spin states wasn't calculated, and may lie higher or slow the step."]}, "run_times": ["relaxations with the learned potential PET-MAD and D3(BJ) (147 atoms): 56 s on 8 vCPUs (AMD EPYC).", "r²SCAN+rVV10 relaxation in VASP, with the learned potential PET-MAD choosing the steps, 7 runs (147 atoms): 775 to 1,751 s each on 32 vCPUs (AMD EPYC, Intel Xeon).", "r²SCAN+rVV10 single point in VASP, after a rough start in RPBE, 18 runs (147 atoms): 1,266 to 5,600 s each on 32 vCPUs (AMD EPYC, Intel Xeon).", "search for the step's paths with the learned potential PET-MAD and D3(BJ) (147 atoms): 1,676 s on 16 vCPUs (AMD EPYC).", "r²SCAN+rVV10 search for saddles and their ends in VASP, with the learned potential PET-MAD choosing the steps, 2 runs (147 atoms): 54,905 to 65,136 s each on 32 vCPUs (AMD EPYC).", "rev-vdW-DF2 single point in VASP, after a rough start in RPBE, 5 runs (147 atoms): 516 to 1,471 s each on 16 vCPUs (AMD EPYC, Intel Xeon).", "RPBE single point in VASP, after a rough start in RPBE, 5 runs (147 atoms): 365 to 1,268 s each on 16 vCPUs (AMD EPYC, Intel Xeon).", "HSE06-D3(BJ) single point in VASP, after a rough start in RPBE, 6 runs (147 atoms): 1,666 to 4,399 s each on 32 vCPUs (AMD EPYC, Intel Xeon).", "rev-vdW-DF2 single point in VASP, after a rough start in RPBE (147 atoms): 998 s on 32 vCPUs (Intel Xeon).", "RPBE single point in VASP, after a rough start in RPBE (147 atoms): 512 s on 32 vCPUs (Intel Xeon).", "r²SCAN+rVV10 force constants by finite differences in VASP, 5 runs (147 atoms): 10,659 to 47,862 s each on 32 vCPUs (AMD EPYC, Intel Xeon).", "search for the lowest product with the learned potential PET-MAD and D3(BJ) (147 atoms): 439 s on 16 vCPUs (AMD EPYC).", "r²SCAN+rVV10 relaxation in VASP, by a preconditioned L-BFGS, 2 runs (147 to 149 atoms): 1,797 to 2,110 s each on 32 vCPUs (Intel Xeon)."]}